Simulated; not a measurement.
{"formula": "C14H16N6O4", "space_group": "P2_1", "property": "band gap", "method": {"name": "HSE06, without phonons or spin–orbit coupling, but for the values that name the coupling", "program": "dft", "known_error": "In our tests on crystals of molecules or rare-gas atoms, HSE06's gap was 2 to 4.6 eV narrower than our G₀W₀'s and 3.8 narrower than one measured band gap, though 0.3 above one edge of absorption."}, "notes": ["Coordinates of k are in the reciprocal axes of the conventional cell."], "values": {"band_gap_eV": 4.81, "gap_type": "indirect", "valence_top_at": "zone-boundary point k = (0.5, 0, 0)", "conduction_bottom_at": "Γ", "least_direct_gap_eV": 4.9, "least_direct_gap_at": "zone-boundary point k = (0.5, 0, 0)", "band_gap_with_spin_orbit_eV": 4.81}, "structure": {"cell": {"a": 4.85, "b": 15.763, "c": 9.988, "beta": 101.41}, "sites": [["C", "2a", 0.0057, 0, 0.2903], ["C", "2a", 0.0882, 0.0339, 0.5684], ["C", "2a", 0.1233, 0.5755, 0.5219], ["C", "2a", 0.1645, 0.559, 0.6614], ["C", "2a", 0.2169, 0.9582, 0.3807], ["C", "2a", 0.2594, 0.9754, 0.5198], ["C", "2a", 0.2992, 0.1009, 0.0307], ["C", "2a", 0.3244, 0.8126, 0.9236], ["C", "2a", 0.3247, 0.3048, 0.8539], ["C", "2a", 0.3847, 0.6076, 0.7576], ["C", "2a", 0.4254, 0.1818, 0.9879], ["C", "2a", 0.4382, 0.239, 0.6599], ["C", "2a", 0.4609, 0.7329, 0.8839], ["C", "2a", 0.4643, 0.3626, 0.9715], ["H", "2a", 0.027, 0.4868, 0.8182], ["H", "2a", 0.1179, 0.0466, 0.677], ["H", "2a", 0.1177, 0.1156, 0.0773], ["H", "2a", 0.1469, 0.7953, 0.9709], ["H", "2a", 0.1408, 0.3359, 0.7918], ["H", "2a", 0.2332, 0.0581, 0.9444], ["H", "2a", 0.2596, 0.6202, 0.4839], ["H", "2a", 0.2274, 0.2582, 0.608], ["H", "2a", 0.3497, 0.9127, 0.342], ["H", "2a", 0.4251, 0.9433, 0.59], ["H", "2a", 0.4371, 0.1717, 0.686], ["H", "2a", 0.3649, 0.2488, 0.1673], ["H", "2a", 0.4008, 0.6663, 0.0634], ["H", "2a", 0.415, 0.7502, 0.4078], ["H", "2a", 0.4291, 0.914, 0.0714], ["H", "2a", 0.4381, 0.1257, 0.2908], ["O", "2a", 0.2146, 0.2294, 0.9002], ["O", "2a", 0.2577, 0.6836, 0.7947], ["O", "2a", 0.4673, 0.7894, 0.2214], ["O", "2a", 0.4879, 0.5578, 0.8742], ["N", "2a", 0.0198, 0.8469, 0.7239], ["N", "2a", 0.1725, 0.335, 0.3591], ["N", "2a", 0.2288, 0.8694, 0.8061], ["N", "2a", 0.2353, 0.3976, 0.0324], ["N", "2a", 0.2859, 0.4613, 0.1032], ["N", "2a", 0.2972, 0.5198, 0.1703]], "relaxed_in": "r²SCAN+rVV10", "starting_structure": "a measured one from the Crystallography Open Database"}, "ground_state": {"method": "r²SCAN+rVV10", "program": "dft", "energy_above_hull_meV_per_atom": 363, "band_gap_eV": 3.89, "magnetic_order": "none"}, "notes_on_the_results": {"notes": ["Spin–orbit coupling doesn't change the gap in r²SCAN on this structure, and so is taken not to change HSE06's."]}, "run_times": {"this_property": ["HSE06 single point with band energies (80 atoms, 8 k-points, bands at 4 k-points): 75 s on 32 vCPUs (Intel Xeon).", "r²SCAN single point, 2 runs (80 atoms): 36 s (20 k-points) and 75 s (56 k-points) on 16 vCPUs (Intel Xeon).", "r²SCAN single point with band energies, 2 runs (80 atoms, 20 k-points): 35 s (bands at 57 k-points) and 61 s (bands at 20 k-points) on 16 vCPUs.", "r²SCAN+SOC single point with band energies (80 atoms, 20 k-points, with a search for the band edges over many further k-points): 2.6 min on 16 vCPUs (AMD EPYC).", "Together these used 2.3 vCPU-hours.", "Of these, the runs added for a study of the band edges with spin–orbit coupling (methods run: r²SCAN, r²SCAN+SOC) used 98 vCPU-minutes.", "A calculation may also rest on runs that weren't added for it."]}}